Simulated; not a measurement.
{"formula": "LaSb3Te6", "space_group": "P2_1/m", "property": "point defect", "of": {"defect": "La on Sb's site", "site": ["Sb", "2e", 0.9508, 0.25, 0.6917]}, "method": {"name": "DD-RSH-CAM supercell at one k-point, with the atoms held where r²SCAN+rVV10 left them after a search in PBEsol, and corrected for its size", "program": "VASP 6.6.1, with our DFT code for the band gap and the permittivities, and pydefect 0.10.1 for the correction"}, "notes": ["Charges from +2 to −2 were calculated, in a supercell of 60 atoms whose images lie 12.9 Å apart. There, at one mean-value k-point, away from Γ, VASP relaxed 17 defect structures with PBEsol, and then, with r²SCAN+rVV10, the best at each charge that the defect held. A relaxation stops, often at its first step in the second functional, once it is predicted to gain under 4 meV more in the first or 8 meV in the second, and that gain is counted. One that runs out of steps may have up to 50 meV left. The size correction (after Kumagai and Oba) uses a static permittivity of 23 to 55 by axis. Of three sites it is on the one that is lowest at a charge of 0, by 0.08 and 0.19 eV in PBEsol. Its other charges were started only there, and on another site its levels may differ.", "Where La has a partly filled d or f shell, its levels are less sure, since its structures and spins come from semilocal functionals, and a hybrid too can misplace such a shell.", "An electron that might trap itself beside it wasn't sought. Only the nearest neighbours are listed, so longer bonds may be left out.", "The remaining notes are on the crystal's structure and ground state.", "Without spin–orbit coupling, a narrow gap in r²SCAN+rVV10 of a compound of Sb, Te, Hg or Tl can be too wide as well as too narrow.", "With spin–orbit coupling a gap in r²SCAN+rVV10 is usually too narrow, so it needn't be nearer the real one than the gap without."], "caution": "The crystal's structure or ground state is in some doubt; see the notes after the results.", "structure": {"cell": {"a": 13.04, "b": 4.298, "c": 13.028, "beta": 109.71}, "sites": [["La", "2e", 0.1941, 0.25, 0.0425], ["Sb", "2e", 0.3466, 0.25, 0.4537], ["Sb", "2e", 0.6073, 0.25, 0.1432], ["Sb", "2e", 0.9508, 0.25, 0.6917], ["Te", "2e", 0.1286, 0.25, 0.476], ["Te", "2e", 0.2346, 0.25, 0.798], ["Te", "2e", 0.5659, 0.25, 0.3867], ["Te", "2e", 0.6013, 0.25, 0.9208], ["Te", "2e", 0.756, 0.25, 0.7456], ["Te", "2e", 0.9743, 0.25, 0.1141]], "relaxed_in": "r²SCAN+rVV10", "starting_structure": "a guess, made by putting other elements into a known structure and scaling its cell"}, "values": {"host_band_gap_eV": 0.75, "stable_charges": [0], "transition_levels": []}, "ground_state": {"method": "r²SCAN+rVV10", "program": "our DFT code", "energy_above_hull_meV_per_atom": 33, "magnetic_order": "none"}, "notes_on_the_results": {"notes": ["VASP then ran DD-RSH-CAM on one of the defect's structures and on the perfect cell, with the atoms held. Those are the states that were stable in r²SCAN or might become so, with any other spin that lay lowest in PBEsol but that neither of the two could hold, and the hybrid hasn't tested any other charge. The valence-band top is the perfect cell's highest level, moved by r²SCAN's step from its k-point to the true top, and the gap of 0.7 eV is DD-RSH-CAM's by our DFT code. These values leave out spin–orbit coupling, which narrows the ground state's gap by 0.18 eV. DD-RSH-CAM's share of exact exchange falls from 100% at short range to 6% at long range, which is the inverse of the crystal's electronic permittivity, and is half way between at 0.4 Å.", "The defect is neutral at every Fermi level, with no level found in the gap. No positive state was found to be stable in the gap. No negative state was found to be stable in the gap.", "Counting from the valence-band top, the study from r²SCAN+rVV10's energies, in HSE06's gap of 0.8 eV, has no level in the gap.", "At a charge of 0, it has 7 Te at 3.20 to 3.67 Å, where Sb had 5 Te at 2.86 to 3.21 Å, and lies 0.5 Å off the site.", "The remaining notes are on the crystal's structure and ground state.", "The ground state's band edges weren't searched for again with spin–orbit coupling, so its gap with that may be too wide."], "on_the_method": {"known_error": "This sort of defect wasn't checked systematically, but donors' levels deeper than 0.1 eV were 0.4 eV from measured ones on average, and anion vacancies' 0.2 eV."}}, "run_times": {"this_property": ["Our DFT code, r²SCAN DFPT permittivity and Born charges with their ground state (20 atoms, 56 k-points, 312-point k-mesh for the density and further k-points of its own for the field's response): 11 min on 32 vCPUs (Intel Xeon).", "Our DFT code, RPA@r²SCAN dielectric matrix at one q-point with its ground state (20 atoms, 2 k-points, 2,868 empty bands, 100 eV screening cutoff): 4.7 min on 16 vCPUs (Intel Xeon).", "Our DFT code, DD-RSH-CAM single point (20 atoms, 18 k-points): 4.9 min on 32 vCPUs (Intel Xeon).", "Our DFT code, DD-RSH-CAM's screened stand-in single point with band energies (20 atoms, 18 k-points, bands at 3 k-points): 3.5 min on 32 vCPUs (AMD EPYC).", "Our DFT code, r²SCAN single point (20 atoms, 18 k-points): 24 s on 4 vCPUs (AMD EPYC).", "Our DFT code, r²SCAN single point (20 atoms, 56 k-points): 14 s on 16 vCPUs (AMD EPYC).", "Our DFT code, r²SCAN single point with band energies, 5 runs (20 atoms): from 13 s (36 k-points, bands at 4 k-points) to 44 s (40 k-points, bands at 86 k-points) on 16 vCPUs, summing to 2.1 min.", "Our DFT code, HSE06 single point with band energies (20 atoms, 18 k-points, bands at 3 k-points): 3.8 min on 32 vCPUs (Intel Xeon).", "Our DFT code, r²SCAN DFPT Γ-point phonons, permittivity and Born charges with their ground state (20 atoms, 56 k-points, 312-point k-mesh for the density and further k-points of its own for the field's response): 5.5 min on 32 vCPUs (AMD EPYC).", "pydefect, finite-size charge corrections, 12 runs: 2 to 3 s each on 4 vCPUs (AMD EPYC), summing to 25 s.", "Its runs, timed or not, include those on the perfect crystal, and the semilocal search for the defect's structures."]}}